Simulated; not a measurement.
{"formula": "YTaPt6", "space_group": "P4/mmm", "property": "electric field gradients and quadrupole couplings", "method": {"name": "r²SCAN", "program": "dft", "known_error": "These runs use's own PAW data, which differ from the ground state's."}, "notes": ["The gradients are for atoms at rest. Vzz is the tensor's principal value of largest size. A coupling is the size of eQVzz/h, for the isotope's tabulated quadrupole moment Q (Stone, IAEA, INDC(NDS)-0833, 2021). A site's number counts its element's sites in the structure's order.", "Spin–orbit coupling is left out, which can move the gradients at and beside Ta and Pt. In our tests it moved some heavy elements' by next to nothing, and Bi's in Bi₂Se₃ by over half."], "caution": "Some of these results are doubtful; see the notes after them.", "structure": {"cell": {"a": 4.031, "c": 8.078}, "sites": [["Y", "1a", 0, 0, 0], ["Ta", "1b", 0, 0, 0.5], ["Pt", "1c", 0.5, 0.5, 0], ["Pt", "1d", 0.5, 0.5, 0.5], ["Pt", "4i", 0, 0.5, 0.2656]], "relaxed_in": "r²SCAN", "starting_structure": "a calculated one from the Alexandria database"}, "values": {"sites": {"Y": {"Vzz_1e21_V_per_m2": 1.47, "asymmetry": 0.0}, "Ta": {"Vzz_1e21_V_per_m2": -4.1, "asymmetry": 0.0, "isotope": "181Ta", "quadrupole_coupling_size_MHz": 314, "highest_NQR_line_MHz": 67.3}, "Pt1": {"Vzz_1e21_V_per_m2": -13.1, "asymmetry": 0.0, "Vzz_axis": "along c"}, "Pt2": {"Vzz_1e21_V_per_m2": -9.28, "asymmetry": 0.0, "Vzz_axis": "along c"}, "Pt3": {"Vzz_1e21_V_per_m2": -10.6, "asymmetry": 0.01, "Vzz_axis": "at right angles to c"}}}, "ground_state": {"method": "r²SCAN", "program": "dft", "energy_above_hull_meV_per_atom": 6, "magnetic_order": "none"}, "notes_on_the_results": {"notes": ["By Löwdin's projections in the DFT code, Pt1's d orbitals hold 9.04 electrons, and dxy + dx²−y² − (dxz + dyz)/2 − dz² is +0.04, with z along the axis of Vzz; Pt2's d orbitals hold 8.95 electrons, and dxy + dx²−y² − (dxz + dyz)/2 − dz² is −0.08, with z along the axis of Vzz; Pt3's d orbitals hold 8.97 electrons, and dxy + dx²−y² − (dxz + dyz)/2 − dz² is −0.03, with z along the axis of Vzz. These counts move charge from anions to cations, so they compare only between sites with like neighbours, and to about 0.03 electron. A positive imbalance makes Vzz more positive, but uneven p orbitals, which aren't counted, often outweigh it.", "The gradient at Pt1, Pt2 and Pt3 is what is left of large parts that cancel.", "At Y and Ta, a coarser mesh of k-points may change the gradient by up to a quarter, or by 0.04 × 10²¹ V/m² where it is small.", "We haven't compared a gradient at Pt1, Pt2 and Pt3 with measurement, so the known error doesn't cover it."]}, "run_times": {"this_property": ["r²SCAN single point with electric field gradients (8 atoms, 2,800 k-points): 1.9 min on 4 vCPUs (Intel Xeon).", "r²SCAN single point with electric field gradients on a coarser k-mesh as a check (8 atoms, 1,440 k-points): 70 s on 4 vCPUs (Intel Xeon).", "r²SCAN single point (8 atoms, 648 k-points): 22 s on 4 vCPUs (AMD EPYC).", "Together these used 14 vCPU-minutes."]}}